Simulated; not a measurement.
{"material": "amorphous SiO₂/largely crystalline HfO₂ with an oxide layer of 75% V and 25% Ta", "family": "dipole layers between amorphous silica and largely crystalline hafnia", "design": {"dopant": "Ta", "codopant": "V", "share": 75}, "added_cations_1e14_per_cm2": {"Ta": 1.81, "V": 5.44}, "method": "Learned potentials made this structure. NEP89 quenched the two films, and PET-MAD relaxed them, and then, with every mass set to 25 u, melted the middle of the stack at 5000 K, held it at 3200 K for 4.5 ps, cooled it to 1400 K in 9 ps and then to 100 K, and relaxed it. r²SCAN at 500 eV (PAW, Γ point, dipole correction) then relaxed it for up to 12 steps, towards 0.12 eV/Å. Atoms tagged 0 stayed where the potentials put them, and those tagged 2 moved as one body. The undoped stacks' and crystalline oxides' values were calculated beforehand in the DFT code, with the same PAW files. A threshold shift is the vacuum step of a blank, which is the same stack with a layer of HfO₂, less this stack's.", "check_against_measurements": "This method missed its check: for six elements, differences between mean shifts were 0.32 V off, where 0.25 was allowed and predicting no change gives 0.44. That supports a large change's direction, and not its size. The other quantities are unchecked. No measured shift was compared for V.", "limits": "There is no silicon channel, gate metal or fixed charge, and the layer was put at the interface by hand. The potentials have no explicit long-range electrostatics. PET-MAD's energies favour large dipoles more than r²SCAN's do, so it probably exaggerates differences between layers. The slab's free faces can set its gap. The melt's height is fixed by an assumed volume for each oxide, which the added thickness mostly repeats.", "note": "This is one small glass. Its step scatters from glass to glass by 0.6 to 1.2 V, depending on the layer, so only the mean of many is a prediction. A state's shares are as the DFT code divides it among the atoms, and another division would give other shares.", "zero_of_the_shifts": "The blank only adds HfO₂ to HfO₂, which should shift nothing, yet its vacuum step lies 0.26 ± 0.05 V from that of the stack with no layer, for an unknown cause. So the zero of these shifts is unsure by about that much, and those from the blank were mostly more negative than the measured ones.", "threshold_shift_of_all_cells_V": {"mean": -0.383, "standard_error": 0.068, "cells": 124, "mean_from_the_stack_with_no_layer": -0.123}, "r2SCAN": {"vacuum_step_hafnia_less_silica_eV": -1.433, "slab_gap_eV": 2.179, "highest_filled_state_shares": {"Si": 0.0, "O": 0.96, "Hf": 0.01, "V": 0.03, "Ta": 0.0}, "lowest_empty_state_shares": {"Si": 0.02, "O": 0.28, "Hf": 0.0, "V": 0.71, "Ta": 0.0}, "threshold_shift_V": -0.183, "largest_force_left_eV_per_angstrom": 0.113, "dopants": {"Ta": {"effective_coordination_number": 4.46, "oxygen_bond_angstrom": 1.904, "share_of_its_oxygens_on_Si": 0.0, "share_of_its_oxygens_on_Hf": 0.67}, "V": {"effective_coordination_number": 3.78, "oxygen_bond_angstrom": 1.729, "share_of_its_oxygens_on_Si": 0.3, "share_of_its_oxygens_on_Hf": 0.25}}, "Si_O_Si_bridges": 45, "oxygens_on_one_Si": 6, "O_O_bonds": 0}, "structure_from_the_learned_potentials": {"cell_angstrom": [10.5, 10.5, 30.0], "elements": "Si O Si O O O O O O Si O O O O Si Si O Si O Si O O O O Si O Si Si O O Si O O Si Si Si O O O Si O Si O O O Si Si Si Si O O O O O O O O O O O Si Si O O Si O O Si O O O O Hf O O O O O O O O O O O Hf Hf Hf O Hf O O O O O Hf Hf O O Hf O Hf O O O Hf O O O O Hf Hf O O Hf O O O O Hf Hf O O Hf Hf O O Hf O O Hf O O O Hf Hf O O O Hf O Hf O Hf O V O V O V O O O O O O O V O V O V O O Ta O Ta O O O O O O", "tags": "1110101011001010111000011000011000001001101011011110011011100010000111001111212221121112122211122121222212112221222121112112111221111221122122221111111111111111111111111111", "positions_angstrom": [[6.129, 9.878, 10.81], [0.141, 0.85, 10.453], [2.362, 8.42, 11.634], [9.895, 1.526, 6.232], [2.746, 4.758, 12.468], [2.95, 8.216, 5.51], [3.322, 7.818, 12.792], [3.954, 6.67, 8.935], [6.184, 2.478, 12.287], [0.127, 10.454, 11.815], [7.539, 0.433, 5.464], [5.524, 9.154, 5.435], [1.325, 7.159, 11.613], [8.316, 4.594, 7.876], [8.123, 8.85, 12.605], [4.426, 3.384, 8.758], [3.485, 2.223, 12.475], [7.23, 4.486, 9.061], [1.803, 2.786, 10.576], [0.412, 2.685, 6.775], [1.203, 8.597, 7.422], [1.874, 0.763, 8.4], [1.94, 2.366, 6.359], [7.298, 5.881, 9.918], [8.111, 5.967, 11.33], [10.326, 4.081, 6.21], [7.068, 9.426, 5.906], [8.041, 10.284, 8.505], [0.317, 2.795, 8.404], [5.527, 8.596, 10.035], [2.247, 3.238, 12.106], [9.375, 7.399, 7.456], [2.1, 6.208, 7.005], [9.219, 7.242, 5.838], [4.06, 9.236, 6.165], [2.875, 1.327, 7.21], [10.408, 0.743, 13.233], [3.12, 4.274, 8.43], [8.546, 5.795, 5.513], [7.503, 3.265, 11.783], [6.714, 9.561, 12.266], [1.636, 7.568, 6.232], [7.95, 7.329, 12.126], [5.764, 4.244, 8.405], [7.57, 3.302, 10.15], [4.809, 2.028, 11.556], [8.265, 1.59, 6.341], [4.198, 8.249, 9.189], [0.401, 6.611, 10.426], [4.566, 3.023, 10.31], [7.461, 10.318, 9.985], [0.289, 7.352, 5.305], [3.415, 0.221, 6.166], [9.691, 5.717, 10.981], [2.982, 8.716, 10.166], [9.588, 9.929, 8.169], [8.864, 2.615, 12.385], [4.994, 0.52, 10.981], [9.383, 9.443, 11.788], [7.849, 1.303, 7.92], [10.303, 8.498, 8.219], [2.657, 5.803, 8.479], [1.363, 5.805, 9.439], [7.112, 9.356, 7.538], [8.732, 4.411, 6.332], [4.313, 8.902, 7.716], [8.168, 8.371, 5.304], [1.055, 1.799, 9.478], [1.562, 9.759, 12.015], [10.394, 7.982, 9.726], [4.19, 2.051, 7.856], [7.878, 3.098, 5.839], [4.068, 9.86, 19.113], [5.802, 3.155, 18.811], [0.904, 5.917, 20.954], [5.941, 1.969, 16.112], [0.798, 4.238, 24.695], [7.672, 5.607, 17.312], [4.3, 4.238, 24.695], [0.799, 9.487, 24.696], [9.551, 1.829, 22.686], [4.218, 0.608, 20.978], [2.509, 0.72, 19.036], [7.799, 9.486, 24.695], [7.836, 9.989, 19.287], [4.317, 4.594, 19.371], [6.23, 7.217, 20.601], [4.301, 9.487, 24.695], [2.516, 7.319, 20.574], [6.05, 9.804, 22.876], [6.048, 1.831, 22.686], [9.551, 9.804, 22.875], [7.768, 8.538, 20.776], [10.256, 6.471, 18.77], [0.861, 4.68, 19.192], [2.549, 8.336, 24.266], [4.296, 7.047, 24.633], [4.313, 3.174, 20.851], [9.55, 3.087, 24.268], [8.889, 7.919, 16.371], [4.3, 5.672, 23.165], [7.802, 4.237, 24.696], [7.802, 7.045, 24.636], [4.301, 1.797, 24.642], [9.572, 7.31, 20.582], [2.549, 4.556, 22.877], [4.481, 8.373, 20.415], [7.524, 4.803, 12.29], [9.551, 4.551, 22.873], [6.05, 3.086, 24.269], [9.551, 8.336, 24.267], [7.709, 0.656, 21.005], [0.8, 7.045, 24.64], [4.301, 0.425, 23.17], [2.544, 7.082, 22.682], [4.195, 5.896, 20.998], [0.801, 1.796, 24.641], [2.601, 3.558, 18.996], [7.562, 4.172, 18.867], [0.756, 10.025, 19.416], [2.552, 1.834, 22.687], [6.654, 8.015, 18.566], [9.518, 2.221, 20.618], [2.55, 3.088, 24.27], [0.811, 0.768, 21.059], [0.721, 8.504, 20.916], [2.54, 2.098, 20.558], [6.051, 4.554, 22.877], [6.051, 7.08, 22.684], [5.928, 1.872, 20.518], [7.971, 5.988, 21.018], [0.832, 3.232, 20.729], [7.611, 3.107, 20.63], [7.801, 0.422, 23.168], [0.799, 5.674, 23.166], [4.81, 5.791, 17.346], [6.165, 5.634, 19.343], [7.8, 1.795, 24.638], [0.801, 0.424, 23.169], [0.122, 2.059, 15.542], [7.802, 5.671, 23.166], [9.553, 7.079, 22.684], [6.05, 8.337, 24.265], [2.551, 9.808, 22.878], [7.456, 1.543, 16.2], [9.513, 3.841, 19.27], [6.406, 6.698, 17.41], [0.579, 9.64, 17.379], [2.626, 6.272, 13.537], [2.334, 8.714, 19.147], [6.384, 7.543, 15.929], [9.483, 0.813, 19.177], [8.301, 2.913, 17.149], [8.208, 1.668, 14.706], [9.496, 8.751, 19.042], [5.943, 0.308, 19.067], [9.968, 2.335, 13.738], [0.477, 4.318, 17.12], [7.357, 9.091, 15.628], [0.925, 3.051, 13.069], [9.873, 3.421, 16.219], [1.151, 6.38, 14.043], [3.498, 6.374, 15.095], [3.262, 6.98, 16.934], [6.141, 9.914, 15.035], [10.366, 7.932, 17.361], [8.378, 8.987, 14.184], [2.727, 6.113, 18.783], [7.771, 10.333, 16.979], [4.057, 8.587, 17.308], [1.423, 7.104, 16.608], [9.477, 4.069, 14.734]]}, "structure_after_r2SCAN": {"cell_angstrom": [10.5, 10.5, 30.0], "elements": "Si O Si O O O O O O Si O O O O Si Si O Si O Si O O O O Si O Si Si O O Si O O Si Si Si O O O Si O Si O O O Si Si Si Si O O O O O O O O O O O Si Si O O Si O O Si O O O O Hf O O O O O O O O O O O Hf Hf Hf O Hf O O O O O Hf Hf O O Hf O Hf O O O Hf O O O O Hf Hf O O Hf O O O O Hf Hf O O Hf Hf O O Hf O O Hf O O O Hf Hf O O O Hf O Hf O Hf O V O V O V O O O O O O O V O V O V O O Ta O Ta O O O O O O", "tags": "1110101011001010111000011000011000001001101011011110011011100010000111001111212221121112122211122121222212112221222121112112111221111221122122221111111111111111111111111111", "positions_angstrom": [[6.17, 9.84, 10.838], [0.196, 0.834, 10.457], [2.38, 8.365, 11.614], [9.895, 1.526, 6.232], [2.921, 4.683, 12.34], [2.95, 8.216, 5.51], [3.451, 7.71, 12.651], [3.954, 6.67, 8.935], [6.25, 2.442, 12.263], [0.194, 10.424, 11.811], [7.539, 0.433, 5.464], [5.524, 9.154, 5.435], [1.28, 7.167, 11.638], [8.316, 4.594, 7.876], [8.201, 8.822, 12.559], [4.426, 3.384, 8.758], [3.546, 2.144, 12.458], [7.229, 4.475, 9.05], [1.878, 2.76, 10.53], [0.412, 2.685, 6.775], [1.203, 8.597, 7.422], [1.874, 0.763, 8.4], [1.94, 2.366, 6.359], [7.276, 5.864, 9.904], [8.115, 5.952, 11.293], [10.326, 4.081, 6.21], [7.068, 9.426, 5.906], [8.041, 10.284, 8.505], [0.317, 2.795, 8.404], [5.526, 8.571, 10.068], [2.341, 3.178, 12.055], [9.375, 7.399, 7.456], [2.1, 6.208, 7.005], [9.219, 7.242, 5.838], [4.06, 9.236, 6.165], [2.875, 1.327, 7.21], [10.471, 0.692, 13.219], [3.12, 4.274, 8.43], [8.546, 5.795, 5.513], [7.552, 3.252, 11.76], [6.79, 9.573, 12.301], [1.636, 7.568, 6.232], [7.936, 7.335, 12.033], [5.764, 4.244, 8.405], [7.602, 3.294, 10.129], [4.87, 1.992, 11.536], [8.265, 1.59, 6.341], [4.208, 8.245, 9.19], [0.401, 6.609, 10.427], [4.613, 2.998, 10.302], [7.478, 10.287, 9.987], [0.289, 7.352, 5.305], [3.415, 0.221, 6.166], [9.688, 5.695, 10.944], [2.96, 8.694, 10.132], [9.588, 9.929, 8.169], [8.929, 2.614, 12.352], [5.04, 0.485, 10.973], [9.439, 9.428, 11.73], [7.849, 1.303, 7.92], [10.303, 8.498, 8.219], [2.657, 5.803, 8.479], [1.382, 5.807, 9.457], [7.112, 9.356, 7.538], [8.732, 4.411, 6.332], [4.313, 8.902, 7.716], [8.168, 8.371, 5.304], [1.071, 1.793, 9.468], [1.628, 9.721, 12.031], [10.395, 7.969, 9.714], [4.19, 2.051, 7.856], [7.878, 3.098, 5.839], [4.599, 9.338, 19.039], [6.429, 2.757, 18.89], [1.418, 5.35, 20.874], [6.333, 1.43, 16.338], [1.313, 3.622, 24.602], [8.216, 5.096, 17.395], [4.815, 3.622, 24.603], [1.314, 8.871, 24.603], [10.066, 1.213, 22.593], [4.745, 0.032, 20.886], [3.044, 0.172, 18.931], [8.314, 8.87, 24.602], [8.367, 9.442, 19.173], [4.816, 4.037, 19.329], [6.718, 6.777, 20.532], [4.816, 8.871, 24.603], [3.048, 6.747, 20.499], [6.565, 9.188, 22.783], [6.563, 1.215, 22.594], [10.066, 9.188, 22.782], [8.33, 7.953, 20.708], [10.747, 5.901, 18.69], [1.391, 4.115, 19.144], [3.064, 7.72, 24.174], [4.811, 6.431, 24.54], [4.82, 2.593, 20.794], [10.066, 2.471, 24.176], [9.442, 7.45, 16.165], [4.815, 5.056, 23.073], [8.317, 3.621, 24.604], [8.317, 6.429, 24.543], [4.816, 1.181, 24.55], [10.12, 6.763, 20.477], [3.064, 3.94, 22.784], [5.006, 7.837, 20.368], [7.558, 4.786, 12.272], [10.066, 3.935, 22.78], [6.565, 2.47, 24.176], [10.066, 7.72, 24.174], [8.242, 0.058, 20.906], [1.315, 6.429, 24.547], [4.816, -0.191, 23.077], [3.059, 6.466, 22.589], [4.664, 5.313, 20.953], [1.316, 1.18, 24.549], [3.122, 2.992, 18.93], [8.124, 3.865, 19.174], [1.29, 9.456, 19.292], [3.067, 1.218, 22.595], [7.181, 7.551, 18.472], [10.069, 1.621, 20.54], [3.065, 2.472, 24.178], [1.331, 0.179, 20.958], [1.229, 7.934, 20.811], [3.066, 1.522, 20.478], [6.566, 3.938, 22.785], [6.566, 6.464, 22.591], [6.477, 1.331, 20.451], [8.485, 5.322, 20.792], [1.373, 2.655, 20.681], [8.181, 2.521, 20.708], [8.316, -0.194, 23.076], [1.314, 5.058, 23.073], [5.312, 5.212, 17.178], [6.534, 5.266, 19.248], [8.315, 1.179, 24.545], [1.316, -0.192, 23.076], [0.414, 1.721, 15.484], [8.317, 5.055, 23.074], [10.068, 6.463, 22.591], [6.565, 7.721, 24.173], [3.066, 9.192, 22.786], [7.879, 1.137, 16.242], [10.051, 3.282, 19.256], [6.911, 6.145, 17.375], [1.134, 9.038, 17.275], [2.961, 6.14, 13.459], [2.895, 8.182, 19.115], [6.988, 6.942, 15.882], [10.017, 0.249, 19.067], [8.761, 2.43, 17.211], [8.399, 1.467, 14.68], [10.013, 8.186, 18.922], [6.474, -0.205, 18.985], [10.04, 2.322, 13.675], [0.986, 3.784, 17.098], [7.76, 8.629, 15.64], [1.021, 3.021, 13.014], [10.247, 2.998, 16.276], [1.524, 6.262, 14.059], [3.964, 6.092, 14.918], [3.806, 6.436, 16.836], [6.381, 9.316, 15.272], [10.862, 7.358, 17.236], [8.61, 8.812, 14.116], [3.269, 5.567, 18.731], [8.295, 9.884, 16.905], [4.595, 8.024, 17.258], [1.948, 6.482, 16.593], [9.706, 3.767, 14.819]]}, "run_times": ["melt and quench of 2 cells with the learned potential PET-MAD, 64 runs (172 atoms): 4,335 to 5,712 s each on 4 vCPUs (AMD EPYC).", "r²SCAN relaxation, 128 runs (172 atoms): 114 to 1,247 s each on 16 vCPUs (AMD EPYC, Intel Xeon).", "HSE06 single point, 4 runs (172 atoms): 740 to 2,369 s each on 16 vCPUs (AMD EPYC, Intel Xeon)."]}